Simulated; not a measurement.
{"formula": "Zr5Pb3Sb", "space_group": "P6_3/mcm", "property": "surface energy and work function", "of": {"face": "(1 1 -2 2)", "termination": "Pb, with 2 Zr at 0.13 Å beneath it as cut"}, "method": {"name": "r²SCAN on a slab", "program": "dft", "known_error": "In our r²SCAN tests, work functions were 0.2 eV too low on average and up to 0.7 (37 faces of 16 crystals), and five elements' mean surface energies within 21% of measurement; compounds' are untested."}, "notes": ["The surface stress is rough: in our test on one face of a metal, it went from 0.8 to 1.9 N/m with the mesh and the thickness.", "The cut breaks 18.1 Zr–Pb (2.98 to 3.18 Å), 9.6 Zr–Zr (3.03 to 3.58 Å), 3.6 Zr–Sb (2.90 Å) and 1.2 Sb–Sb (3.03 Å) bonds per nm², besides 1.2 Pb–Pb (3.62 Å) contacts, for the two new faces together.", "The slab is bare and stoichiometric. A learned potential (PET-OMat) chose its cut and starting positions, from which r²SCAN relaxed it. A reconstruction may have been missed, and no other thickness was tried.", "The values leave out spin–orbit coupling."], "structure": {"cell": {"a": 8.908, "c": 6.055}, "sites": [["Zr", "4d", "1/3", "2/3", 0], ["Zr", "6g", 0.2775, 0, 0.25], ["Pb", "6g", 0.6117, 0, 0.25], ["Sb", "2b", 0, 0, 0]], "relaxed_in": "r²SCAN", "starting_structure": "a calculated one from the Open Quantum Materials Database", "slab": {"atoms": 90, "thickness_A": 12.5, "surface_cell": {"a": 10.77, "b": 15.43, "gamma": 90.0}}}, "values": {"surface_energy_J_per_m2": 1.14, "work_function_eV": 4.01, "tensile_surface_stress_averaged_over_directions_N_per_m": 2.0, "outer_atoms_move_out_from_slab_middle_A": {"Pb": 0.01}}, "ground_state": {"method": "r²SCAN", "program": "dft", "energy_above_hull_meV_per_atom": 0, "magnetic_order": "none"}, "run_times": {"this_property": ["The learned potential PET-OMat, first guess at the structure, which DFT may not use (18 atoms): 7 s on 4 vCPUs (AMD EPYC).", "The learned potential PET-OMat, screening and relaxations of candidate slabs, 4 runs: from 58 s (at most 112 atoms, 1 face) to 3.1 min (at most 112 atoms, 12 faces) on 16 vCPUs, summing to 7.0 min.", "r²SCAN relaxation in a fixed cell, 5 runs (cell with vacuum): from 23 s (36 atoms, 25 k-points, 5 steps) to 1.9 min (90 atoms, 12 k-points, 6 steps) on 16 vCPUs, summing to 6.3 min.", "r²SCAN single point, 9 runs: from 18 s (18 atoms, 539 k-points) to 8.5 min (90 atoms, 24 k-points, cell with vacuum) on 16 vCPUs, summing to 21 min.", "Together these used 9.0 vCPU-hours.", "These runs were for 5 cuts of its faces together."]}}